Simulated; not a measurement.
{"material": "amorphous SiO₂/largely crystalline HfO₂ with an oxide layer of 75% In and 25% La", "family": "dipole layers between amorphous silica and largely crystalline hafnia", "design": {"dopant": "La", "codopant": "In", "share": 75}, "added_cations_1e14_per_cm2": {"In": 5.44, "La": 1.81}, "method": "Learned potentials made this structure. NEP89 quenched the two films, and PET-MAD relaxed them, and then, with every mass set to 25 u, melted the middle of the stack at 5000 K, held it at 3200 K for 4.5 ps, cooled it to 1400 K in 9 ps and then to 100 K, and relaxed it. r²SCAN at 500 eV (PAW, Γ point, dipole correction) then relaxed it for up to 12 steps, towards 0.12 eV/Å. Atoms tagged 0 stayed where the potentials put them, and those tagged 2 moved as one body. The undoped stacks' and crystalline oxides' values were calculated beforehand in the DFT code, with the same PAW files. A threshold shift is the vacuum step of a blank, which is the same stack with a layer of HfO₂, less this stack's.", "check_against_measurements": "This method missed its check: for six elements, differences between mean shifts were 0.32 V off, where 0.25 was allowed and predicting no change gives 0.44. That supports a large change's direction, and not its size. The other quantities are unchecked. No measured shift was compared for In.", "limits": "There is no silicon channel, gate metal or fixed charge, and the layer was put at the interface by hand. The potentials have no explicit long-range electrostatics. PET-MAD's energies favour large dipoles more than r²SCAN's do, so it probably exaggerates differences between layers. The slab's free faces can set its gap. The melt's height is fixed by an assumed volume for each oxide, which the added thickness mostly repeats.", "note": "This is one small glass. Its step scatters from glass to glass by 0.6 to 1.2 V, depending on the layer, so only the mean of many is a prediction. A state's shares are as the DFT code divides it among the atoms, and another division would give other shares.", "zero_of_the_shifts": "The blank only adds HfO₂ to HfO₂, which should shift nothing, yet its vacuum step lies 0.26 ± 0.05 V from that of the stack with no layer, for an unknown cause. So the zero of these shifts is unsure by about that much, and those from the blank were mostly more negative than the measured ones. This layer's mean shift is negative from the blank and positive from the stack with no layer, so the calculation doesn't show which way it moves a threshold.", "threshold_shift_of_all_cells_V": {"mean": -0.252, "standard_error": 0.069, "cells": 127, "mean_from_the_stack_with_no_layer": 0.016}, "r2SCAN": {"vacuum_step_hafnia_less_silica_eV": -1.54, "slab_gap_eV": 3.449, "highest_filled_state_shares": {"O": 0.94, "Si": 0.03, "Hf": 0.0, "La": 0.03, "In": 0.0}, "lowest_empty_state_shares": {"O": 0.58, "Si": 0.03, "Hf": 0.07, "La": 0.01, "In": 0.31}, "threshold_shift_V": -0.044, "largest_force_left_eV_per_angstrom": 0.915, "dopants": {"In": {"effective_coordination_number": 5.08, "oxygen_bond_angstrom": 2.152, "share_of_its_oxygens_on_Si": 0.46, "share_of_its_oxygens_on_Hf": 0.58}, "La": {"effective_coordination_number": 4.28, "oxygen_bond_angstrom": 2.302, "share_of_its_oxygens_on_Si": 0.62, "share_of_its_oxygens_on_Hf": 0.25}}, "Si_O_Si_bridges": 41, "oxygens_on_one_Si": 14, "O_O_bonds": 0}, "structure_from_the_learned_potentials": {"cell_angstrom": [10.5, 10.5, 29.0], "elements": "O O Si O O O O Si O O O Si O O O Si O Si Si O O O O O O O Si O Si Si O O O Si O O Si O Si O Si O O O O Si O O Si O Si O O O O Si O O Si O O Si Si O O Si Si O Si Si O O O Hf O Hf O Hf Hf Hf Hf Hf O O O O O Hf O O O O O O O Hf O Hf O Hf O Hf O O Hf O Hf O Hf O O O Hf O O O O Hf O O O O O Hf O Hf Hf O O O Hf O Hf O O O O Hf O Hf O O O O O O La O O O In O In In O La In O O O O O In In", "tags": "01110110011110011111010011011001010100000110011000001100011110110000110111122212122222121112121122212221112212111122212212121121121111112222212111111111111111111111", "positions_angstrom": [[8.967, 6.445, 8.281], [8.952, 1.962, 17.906], [1.723, 2.96, 12.008], [5.115, 6.662, 9.852], [9.405, 0.626, 8.167], [3.396, 10.155, 12.317], [9.203, 4.859, 10.375], [9.169, 3.607, 6.412], [5.308, 5.463, 5.453], [3.985, 3.824, 16.379], [9.065, 8.156, 14.258], [7.498, 8.21, 14.711], [1.164, 8.745, 13.474], [7.286, 8.563, 8.045], [1.901, 3.538, 7.694], [9.68, 1.201, 12.411], [7.22, 0.268, 9.722], [2.033, 4.336, 9.11], [8.832, 0.018, 9.568], [2.865, 9.523, 9.828], [4.008, 9.13, 7.534], [3.608, 4.735, 9.256], [6.119, 5.39, 7.886], [0.86, 5.498, 8.954], [6.083, 6.742, 12.271], [4.524, 1.082, 14.19], [3.455, 10.267, 8.529], [6.402, 2.752, 9.848], [6.038, 7.517, 10.844], [6.698, 5.622, 6.334], [3.082, 10.198, 5.372], [9.5, 0.532, 10.943], [2.336, 0.606, 7.705], [10.354, 9.164, 14.225], [7.866, 4.524, 5.987], [8.557, 2.29, 12.695], [9.377, 0.523, 6.54], [7.292, 7.122, 5.978], [1.704, 3.716, 6.091], [3.676, 7.601, 5.238], [1.979, 0.696, 6.11], [9.725, 0.095, 13.694], [7.028, 6.613, 14.777], [3.804, 6.419, 7.418], [4.608, 0.813, 9.052], [0.635, 4.745, 14.417], [5.273, 8.939, 10.929], [8.884, 2.026, 6.088], [8.414, 7.812, 8.955], [9.402, 3.874, 7.997], [4.685, 5.792, 8.609], [0.396, 0.261, 5.963], [1.696, 3.468, 10.464], [9.574, 5.077, 14.351], [2.661, 4.949, 5.528], [9.754, 5.168, 8.902], [0.123, 4.007, 5.73], [0.7, 1.771, 12.347], [5.907, 1.24, 10.001], [4.341, 6.457, 14.396], [7.557, 7.454, 10.322], [7.172, 8.71, 6.411], [4.148, 1.067, 12.599], [3.126, 7.59, 11.605], [8.358, 9.813, 6.042], [4.127, 9.036, 5.917], [3.829, 6.07, 5.835], [2.122, 2.226, 5.535], [5.786, 6.096, 13.724], [3.642, 9.032, 11.156], [5.762, 9.239, 5.745], [9.401, 8.972, 9.439], [8.944, 7.038, 17.566], [7.364, 3.284, 18.41], [3.854, 1.78, 19.85], [3.889, 9.537, 22.227], [0.388, 5.656, 23.707], [2.136, 1.7, 23.33], [3.917, 8.491, 18.26], [7.385, 4.293, 22.237], [5.603, 6.019, 19.661], [2.138, 6.952, 23.335], [9.128, 5.703, 21.755], [7.39, 8.101, 23.762], [9.125, 0.452, 21.744], [0.387, 8.098, 23.758], [3.83, 9.739, 19.942], [0.387, 4.29, 22.232], [7.386, 9.75, 20.02], [5.656, 9.831, 18.059], [7.551, 4.514, 20.048], [5.64, 8.422, 21.946], [0.966, 3.989, 15.833], [2.136, 5.702, 21.752], [7.401, 3.93, 16.442], [2.092, 0.598, 19.664], [7.385, 2.848, 23.76], [7.387, 9.539, 22.227], [9.134, 3.176, 21.943], [9.241, 5.807, 19.596], [9.136, 8.422, 21.943], [0.386, 9.538, 22.229], [7.382, 0.406, 23.701], [0.381, 4.662, 20.197], [7.322, 8.504, 18.314], [0.364, 9.936, 20.159], [9.133, 1.702, 23.329], [5.635, 3.176, 21.946], [0.393, 2.99, 17.655], [5.638, 5.705, 21.754], [0.492, 1.861, 19.396], [1.883, 9.672, 18.067], [2.021, 0.222, 16.381], [9.432, 4.468, 18.006], [3.889, 0.403, 23.7], [2.139, 3.173, 21.94], [0.387, 2.846, 23.753], [9.184, 0.658, 19.635], [5.634, 0.453, 21.742], [3.888, 8.097, 23.758], [3.827, 4.551, 20.101], [2.137, 8.423, 21.943], [7.464, 7.029, 19.719], [5.639, 6.952, 23.34], [5.661, 2.085, 17.997], [3.972, 3.273, 18.425], [5.635, 1.699, 23.33], [5.586, 7.337, 17.998], [5.626, 4.55, 18.371], [0.379, 0.405, 23.7], [5.651, 0.69, 19.592], [0.294, 9.399, 15.835], [2.075, 5.821, 19.635], [1.321, 4.166, 13.056], [0.406, 7.067, 19.455], [7.075, 1.053, 15.611], [7.384, 5.656, 23.717], [9.136, 6.953, 23.339], [3.884, 2.845, 23.76], [3.887, 4.289, 22.234], [2.134, 0.45, 21.747], [2.056, 4.312, 18.214], [3.887, 5.655, 23.709], [9.107, 9.788, 18.06], [6.398, 9.017, 13.892], [3.797, 7.073, 19.776], [7.518, 3.907, 11.423], [6.076, 4.533, 13.492], [2.514, 1.665, 17.648], [1.533, 6.124, 14.734], [8.921, 0.562, 16.237], [3.7, 9.556, 16.205], [2.634, 7.331, 13.492], [2.731, 5.396, 16.309], [5.427, 1.171, 11.605], [5.77, 2.971, 15.165], [8.616, 5.516, 16.106], [7.428, 8.844, 16.213], [7.39, 1.77, 19.868], [2.434, 7.031, 17.585], [0.343, 1.438, 16.253], [3.205, 2.384, 12.359], [0.206, 8.316, 17.834], [5.572, 10.125, 15.457]]}, "structure_after_r2SCAN": {"cell_angstrom": [10.5, 10.5, 29.0], "elements": "O O Si O O O O Si O O O Si O O O Si O Si Si O O O O O O O Si O Si Si O O O Si O O Si O Si O Si O O O O Si O O Si O Si O O O O Si O O Si O O Si Si O O Si Si O Si Si O O O Hf O Hf O Hf Hf Hf Hf Hf O O O O O Hf O O O O O O O Hf O Hf O Hf O Hf O O Hf O Hf O Hf O O O Hf O O O O Hf O O O O O Hf O Hf Hf O O O Hf O Hf O O O O Hf O Hf O O O O O O La O O O In O In In O La In O O O O O In In", "tags": "01110110011110011111010011011001010100000110011000001100011110110000110111122212122222121112121122212221112212111122212212121121121111112222212111111111111111111111", "positions_angstrom": [[8.967, 6.445, 8.281], [9.222, 2.024, 17.379], [1.675, 3.075, 11.905], [5.075, 6.736, 9.795], [9.405, 0.626, 8.167], [3.439, 10.098, 12.301], [9.226, 4.872, 10.375], [9.169, 3.607, 6.412], [5.308, 5.463, 5.453], [4.233, 3.791, 15.903], [9.155, 8.178, 13.735], [7.633, 8.209, 14.293], [1.231, 8.867, 13.035], [7.286, 8.563, 8.045], [1.901, 3.538, 7.694], [9.56, 1.37, 12.322], [7.213, 0.299, 9.773], [2.035, 4.35, 9.08], [8.819, 0.053, 9.565], [2.855, 9.502, 9.819], [4.008, 9.13, 7.534], [3.615, 4.736, 9.262], [6.119, 5.39, 7.886], [0.86, 5.498, 8.954], [6.06, 6.734, 12.16], [4.254, 1.046, 14.212], [3.455, 10.267, 8.529], [6.341, 2.767, 9.812], [6.022, 7.563, 10.779], [6.698, 5.622, 6.334], [3.082, 10.198, 5.372], [9.555, 0.683, 10.86], [2.336, 0.606, 7.705], [10.432, 9.19, 13.828], [7.866, 4.524, 5.987], [8.316, 2.314, 12.626], [9.377, 0.523, 6.54], [7.292, 7.122, 5.978], [1.704, 3.716, 6.091], [3.676, 7.601, 5.238], [1.979, 0.696, 6.11], [9.721, 0.182, 13.52], [7.166, 6.619, 14.494], [3.804, 6.419, 7.418], [4.608, 0.813, 9.052], [0.822, 5.032, 14.066], [5.311, 9.014, 10.821], [8.884, 2.026, 6.088], [8.414, 7.812, 8.955], [9.402, 3.874, 7.997], [4.685, 5.792, 8.609], [0.396, 0.261, 5.963], [1.673, 3.381, 10.33], [9.749, 5.267, 13.933], [2.661, 4.949, 5.528], [9.754, 5.168, 8.902], [0.123, 4.007, 5.73], [0.471, 2.15, 12.4], [5.881, 1.254, 10.017], [4.454, 6.481, 14.384], [7.543, 7.415, 10.29], [7.172, 8.71, 6.411], [4.038, 1.065, 12.557], [3.31, 7.575, 11.718], [8.358, 9.813, 6.042], [4.127, 9.036, 5.917], [3.829, 6.07, 5.835], [2.122, 2.226, 5.535], [5.816, 6.093, 13.608], [3.681, 8.983, 11.109], [5.762, 9.239, 5.745], [9.353, 8.993, 9.503], [9.147, 7.087, 17.154], [7.602, 3.32, 17.928], [4.118, 1.83, 19.386], [4.131, 9.602, 21.712], [0.63, 5.721, 23.192], [2.378, 1.766, 22.816], [4.07, 8.454, 17.817], [7.627, 4.358, 21.722], [5.845, 6.055, 19.166], [2.38, 7.018, 22.82], [9.37, 5.769, 21.241], [7.632, 8.166, 23.247], [9.367, 0.518, 21.229], [0.629, 8.164, 23.243], [4.074, 9.779, 19.46], [0.629, 4.355, 21.718], [7.534, 9.792, 19.496], [5.738, 9.878, 17.463], [7.787, 4.565, 19.556], [5.882, 8.488, 21.432], [1.128, 4.11, 15.396], [2.378, 5.768, 21.237], [7.645, 3.9, 15.945], [2.374, 0.638, 19.123], [7.627, 2.913, 23.245], [7.629, 9.604, 21.712], [9.376, 3.242, 21.429], [9.472, 5.877, 19.101], [9.378, 8.488, 21.428], [0.628, 9.603, 21.714], [7.624, 0.471, 23.187], [0.615, 4.703, 19.676], [7.553, 8.511, 17.849], [0.626, 9.975, 19.625], [9.375, 1.768, 22.815], [5.877, 3.242, 21.431], [0.615, 3.097, 17.14], [5.88, 5.77, 21.239], [0.774, 1.894, 18.852], [2.212, 9.726, 17.519], [2.365, 0.392, 15.788], [9.641, 4.532, 17.52], [4.131, 0.468, 23.185], [2.381, 3.239, 21.426], [0.629, 2.912, 23.238], [9.47, 0.74, 19.118], [5.876, 0.519, 21.227], [4.13, 8.163, 23.243], [4.082, 4.614, 19.586], [2.379, 8.489, 21.428], [7.692, 7.074, 19.264], [5.881, 7.017, 22.825], [5.916, 2.116, 17.506], [4.233, 3.31, 17.924], [5.877, 1.764, 22.815], [5.802, 7.386, 17.545], [5.888, 4.602, 17.858], [0.621, 0.471, 23.185], [5.884, 0.728, 19.072], [0.41, 9.381, 15.422], [2.305, 5.841, 19.116], [1.578, 4.444, 12.756], [0.646, 7.112, 18.943], [7.274, 0.928, 15.214], [7.626, 5.722, 23.203], [9.378, 7.019, 22.824], [4.126, 2.911, 23.245], [4.129, 4.355, 21.719], [2.376, 0.516, 21.232], [2.31, 4.301, 17.728], [4.129, 5.721, 23.194], [9.314, 9.845, 17.613], [6.453, 8.992, 13.557], [4.032, 7.128, 19.343], [7.428, 4.041, 11.284], [6.067, 4.542, 13.317], [2.932, 1.643, 17.155], [1.654, 6.393, 14.518], [9.193, 0.57, 15.782], [3.718, 9.204, 15.476], [2.886, 7.838, 13.656], [3.045, 5.419, 15.782], [5.37, 1.242, 11.648], [6.052, 2.804, 14.769], [8.778, 5.565, 15.685], [7.658, 8.827, 15.793], [7.65, 1.8, 19.354], [2.682, 6.977, 17.198], [0.678, 1.463, 15.794], [3.041, 2.297, 12.295], [0.46, 8.424, 17.371], [5.727, 10.013, 15.218]]}, "run_times": ["melt and quench of 2 cells with the learned potential PET-MAD, 64 runs (164 atoms): 2,007 to 5,425 s each on 4 vCPUs (AMD EPYC, Intel Xeon).", "r²SCAN relaxation, 127 runs (164 atoms): 134 to 1,088 s each on 16 vCPUs (AMD EPYC, Intel Xeon).", "HSE06 single point, 4 runs (164 atoms): 428 to 749 s each on 16 vCPUs (AMD EPYC)."]}